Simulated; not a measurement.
{"formula": "Ni3PdSi4", "space_group": "P2_1/m", "property": "pair of antisites", "of": {"defect": "Ni and Pd on each other's sites", "charge": 0}, "method": {"name": "r²SCAN supercell, relaxed in a fixed cell", "program": "dft", "known_error": "It wasn't checked against measurement; in seven tests a larger cell changed it by up to 0.34 eV, and may change it by more where the two atoms aren't neighbours or leave their sites."}, "notes": ["Two nearby atoms of unlike elements, from among Ni, Pd and Si, were exchanged in a supercell of 96 atoms that repeats every 10.5 Å, and all atoms were relaxed in the fixed cell.", "An element's sites are numbered in the order in which the structure lists them."], "structure": {"cell": {"a": 5.247, "b": 3.362, "c": 11.474, "beta": 90.28}, "sites": [["Ni", "2e", 0.0026, 0.25, 0.3509], ["Ni", "2e", 0.5063, 0.25, 0.4103], ["Ni", "2e", 0.5079, 0.25, 0.9006], ["Pd", "2e", 0.0063, 0.25, 0.8412], ["Si", "2e", 0.1786, 0.25, 0.5395], ["Si", "2e", 0.2023, 0.25, 0.0392], ["Si", "2e", 0.6615, 0.25, 0.2203], ["Si", "2e", 0.6766, 0.25, 0.6979]], "relaxed_in": "r²SCAN", "starting_structure": "an ordered model of a disordered alloy, made by putting other elements into a structure from the Materials Project or the Crystallography Open Database and relaxing it with the learned potential PET-OMat"}, "values": {"energy_to_exchange_two_nearby_atoms_eV": 0.09}, "ground_state": {"method": "r²SCAN", "program": "dft", "energy_above_hull_meV_per_atom": 32, "magnetic_order": "none"}, "notes_on_the_results": {"notes": ["The cheapest pair is Ni1–Pd (2.77 Å), whose exchange takes 0.09 eV.", "The mean distance to the atoms that were nearest to each site goes from 2.36 to 2.45 Å with Pd on Ni1's site (6 Si) and from 2.46 to 2.38 Å with Ni on Pd's site (6 Si, which end at 2.32 to 2.52 Å).", "A learned potential (PET-OMat) gave DFT its first guesses, and found no other low minimum by pushing the atoms around this pair, leaving aside any in which it goes back. Also relaxed: Ni3–Pd (2.71 Å), 0.04 eV higher; Ni2–Pd (4.28 Å), 0.09 eV higher; Ni2–Pd (4.21 Å), 0.10 eV higher. Further pairs were relaxed only with that potential, which puts Pd–Si4 (2.38 Å), Ni1–Si3 (2.33 Å), Ni3–Si2 (2.26 Å) and 17 more higher, though it can misrank them."]}, "run_times": {"this_property": ["The learned potential PET-OMat, relaxations of a supercell with an antisite pair (96 atoms, 24 defect positions): 86 s on 16 vCPUs (AMD EPYC).", "r²SCAN relaxation in a fixed cell, 5 runs (96 atoms, 3×3×3 k-mesh, 4 steps): 2.3 to 3.7 min each on 16 vCPUs (AMD EPYC), summing to 15 min.", "r²SCAN single point, 13 runs: from 19 s (16 atoms, 720 k-points) to 11 min (96 atoms, 120 k-points) on 16 vCPUs (AMD EPYC), summing to 73 min.", "r²SCAN single point (16 atoms, 162 k-points): 21 s on 4 vCPUs (AMD EPYC).", "Together these used 24 vCPU-hours.", "Its runs, timed or not, include those on the perfect crystal."]}}